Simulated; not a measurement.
{"formula": "LaNiRhSbP", "space_group": "P4/nmm", "property": "orbital make-up of the electronic states", "method": {"name": "r²SCAN, with Löwdin's projections of the states", "program": "our DFT code", "known_error": "In our tests on 61 crystals, our DFT code and VASP agreed within 0.05 eV on a centre and 1 point on a share nine times in ten, but another choice of orbitals often changes a share by 10 to 60% of itself, and typically moves a centre by 0.1 eV, or by 0.3 for an early metal's d and 0.7 for a metal's p."}, "notes": ["Our DFT code projects the states on free atoms' orbitals, made orthogonal by Löwdin's method, and our own script averages over energy, so counts and shares are approximate.", "A shell's centre is the mean energy of the middle 80% of its filled states, over all its element's atoms, and its marks are the means around their 10% and 90% points. Its count includes its share of the bonds, so a formally empty shell has one too.", "Energies are from the Fermi level, and states are counted down to −12 eV, or −17 for La 5d, Sb 5s, Sb 5p and P 3p. A shell may have gaps between its marks, so its centre is a mean and needn't be a level. Weight in a distant band can pull a mark far out, and the centre too.", "Densities of states are of both spins, and are converged to about 5%, except beside narrow peaks and in dips. Those at the Fermi level are averaged over about 0.1 eV, so beside a steep edge they take in its tail.", "The rest of the states lies in shells that aren't named, such as most elements' outer s, or in no orbital, as between the atoms. Most metals' empty p shells aren't projected on, so their neighbours' counts and shares take in part of that weight.", "The d shell of La is wide enough to take in part of the neighbours' states, so its weight in the filled states and at the Fermi level can be too high.", "The f shell of La is empty in the free atom, so its count is mixed in from other states, and its weight in the filled states and at the Fermi level depends much on the projection.", "These states are calculated without spin–orbit coupling, which would split Sb 5p."], "structure": {"origin_choice": 2, "cell": {"a": 4.364, "c": 9.882}, "sites": [["La", "2c", 0.25, 0.25, 0.2675], ["Ni", "2a", 0.75, 0.25, 0], ["Rh", "2c", 0.25, 0.25, 0.5947], ["Sb", "2c", 0.25, 0.25, 0.8681], ["P", "2b", 0.75, 0.25, 0.5]], "relaxed_in": "r²SCAN", "starting_structure": "a calculated one from the Open Quantum Materials Database"}, "values": {"filled_shells": {"La 5d": {"electrons_per_atom": 2.3, "centre_eV": -2.78, "lower_mark_eV": null, "upper_mark_eV": -0.4}, "La 4f": {"electrons_per_atom": 0.2, "centre_eV": -1.9, "lower_mark_eV": -5.6, "upper_mark_eV": -0.2}, "Ni 3d": {"electrons_per_atom": 9.0, "centre_eV": -1.69, "lower_mark_eV": -3.1, "upper_mark_eV": -0.6}, "Rh 4d": {"electrons_per_atom": 8.3, "centre_eV": -3.16, "lower_mark_eV": -5.7, "upper_mark_eV": -1.3}, "Sb 5s": {"electrons_per_atom": 1.5, "centre_eV": -10.05, "lower_mark_eV": -10.8, "upper_mark_eV": -6.9}, "Sb 5p": {"electrons_per_atom": 3.6, "centre_eV": -3.58, "lower_mark_eV": -5.2, "upper_mark_eV": -1.1}, "P 3p": {"electrons_per_atom": 3.5, "centre_eV": -4.17, "lower_mark_eV": -6.4, "upper_mark_eV": -1.0}}, "states_at_the_fermi_level_per_eV_per_atom": 0.4, "mean_states_per_eV_per_atom_in_ranges_from_the_fermi_level": {"−1.5 to 0 eV": 0.94, "−0.3 to 0 eV": 0.5, "0 to 0.3 eV": 0.37, "0 to 1.5 eV": 0.32}, "shares_at_the_fermi_level_percent": {"Ni 3d": 30, "La 5d": 19, "Sb 5p": 17, "Rh 4d": 12, "P 3p": 9, "La 4f": 4, "Sb 5s": 1, "the rest": 8}, "states_at_the_fermi_level_per_eV_per_atom_of_its_element": {"La 5d": 0.38, "La 4f": 0.082, "Ni 3d": 0.6, "Rh 4d": 0.24, "Sb 5s": 0.016, "Sb 5p": 0.33, "P 3p": 0.18}}, "ground_state": {"method": "r²SCAN", "program": "our DFT code", "energy_above_hull_meV_per_atom": 23, "magnetic_order": "none"}, "notes_on_the_results": {"notes": ["Part of La 5d lies far down, among the s bands, which pull its lower mark down to −8.7 eV, so that isn't given as a value.", "Within 1.5 eV of the Fermi level the density of states, per eV and atom and averaged over about 0.1 eV, is highest (1.82) at −1.45 eV. It stays above half of that from −2.68 to −1.02 eV, which reaches beyond those 1.5 eV. Within 1.5 eV of the Fermi level it is lowest (0.23) at +1.00 eV."]}, "run_times": {"this_property": ["Our DFT code, r²SCAN single point with density of states (10 atoms, 256 k-points, 1,575-point k-mesh for the density of states): 15 s on 16 vCPUs (AMD EPYC)."]}}